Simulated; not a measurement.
{"formula": "NpAm6O12", "space_group": "R-3", "property": "Bader charges", "method": {"name": "r²SCAN+U (U = 1 eV on Np), with Bader's analysis of the density", "program": "our DFT code", "known_error": "In our tests on over 100 crystals, our DFT code's and VASP's mean charges of an element differed by 0.01 e in the median, and by about 0.3 e at most, in perchlorates, where our DFT code's match a calculation with all the electrons."}, "notes": ["A Bader charge is not an oxidation state: in a salt it's usually smaller, and in an alloy it also counts how the atoms share the space.", "Our own script averages the atoms' charges, and gives any maximum of the density on a bond between two like atoms of a non-metal or metalloid to those atoms.", "Electrons between the atoms, as in an electride, count as an atom's unless the density has a maximum there.", "The values leave out spin–orbit coupling.", "The remaining notes are on the crystal's structure and ground state.", "Nearly all the compounds of Am from which the hull is built are copies of like elements' compounds, so a missing competing phase is likelier than usual.", "A partly filled 5f shell has several states in r²SCAN, and a calculation can end in one that is up to 0.1 eV per atom above the lowest, with another gap and another ranking of the magnetic orders. In our tests against measurement, r²SCAN bound trivalent americium too weakly, by about 0.8 eV for each Am atom, and tetravalent by 0.4. So it can make americium divalent where it really isn't.", "The ground state's moments on neptunium and americium are the spins alone, without the orbital moments that spin–orbit coupling brings. The real moments on neptunium and americium, and their order, may be quite different, or they may vanish.", "r²SCAN+U can choose the wrong magnetic order, or give one to a crystal that really has none."], "caution": "The crystal's structure or ground state is in some doubt; see the notes after the results.", "structure": {"cell": {"a": 10.151, "c": 9.633}, "sites": [["Np", "3a", 0, 0, 0], ["Am", "18f", 0.046, 0.2552, 0.6519], ["O", "18f", 0.0325, 0.2239, 0.4], ["O", "18f", 0.0409, 0.2038, 0.892]], "relaxed_in": "r²SCAN+U (U = 1 eV on Np)", "starting_structure": "a guess, made by putting other elements into another crystal's structure, with its cell estimated from like compounds, by learned potentials and a fit to DFT's volumes"}, "values": {"mean_charges_e": {"Np": 2.63, "Am": 2.12, "O": -1.28}, "mean_basin_volumes_Å3": {"Np": 15.8, "Am": 17.5, "O": 13.8}}, "ground_state": {"method": "r²SCAN+U", "program": "our DFT code", "energy_above_hull_meV_per_atom": 0, "magnetic_order": "ferromagnetic"}, "notes_on_the_results": {"notes": ["The remaining notes are on the crystal's structure and ground state.", "A distortion to a lower symmetry strains the crystal by up to 0.2% and shifts atoms by up to 0.02 Å, which is averaged out in the structure that is given.", "r²SCAN puts the filled 5f levels of americium too high and the empty ones too low, which can close a gap, and then makes its magnetic order unreliable. Such salts are usually insulators, so the real crystal may well have a gap.", "Spin–orbit coupling takes the ground state's density of states at the Fermi level from 0.47 to 0.60 per eV per atom."]}, "run_times": {"this_property": ["Our DFT code, r²SCAN+U single point with Bader charges (38 atoms, 216 k-points, spin-polarised): 12 min on 32 vCPUs (Intel Xeon)."]}}